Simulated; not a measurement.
{"formula": "Cs", "space_group": "Fm-3m", "property": "sound speeds, the Debye temperature, and rough estimates of the thermal conductivity", "method": {"name": "Christoffel's equation for sound, starting from the crystal as relaxed in r²SCAN+rVV10", "program": "dft", "in_general": "The elastic constants, from strained cells in the ground state's own method, give the speeds and the Debye temperature. Cahill's model gives the conductivity of a glass, and Slack's formula a rough one for the crystal, with no scattering calculated and the anharmonicity guessed from Poisson's ratio. In our test on 51 measured crystals, with r²SCAN's elastic constants, Slack's was typically off by a factor of 2.6, either way. The ground state's own program gives the stresses. Our own scripts fit the elastic constants to them, and apply the published formulas."}, "caution": "Some of these results are doubtful; see the notes after them.", "structure": {"cell": {"a": 7.795}, "sites": [["Cs", "4a", 0, 0, 0]], "relaxed_in": "r²SCAN+rVV10", "starting_structure": "a calculated one from the Materials Project"}, "values": {"longitudinal_sound_speed_of_a_polycrystal_in_km/s": null, "shear_sound_speed_of_a_polycrystal_in_km/s": null, "Debye_mean_of_the_sound_speeds_in_km/s": null, "highest_sound_speed_in_any_direction_in_km/s": null, "lowest_sound_speed_in_any_direction_in_km/s": null, "acoustic_impedance_of_a_polycrystal_in_MRayl": null, "Debye_temperature_from_the_elastic_constants_in_K": null, "least_lattice_thermal_conductivity_at_300_K_by_Cahill's_model_in_W/(m_K)": null, "lattice_thermal_conductivity_at_300_K_by_Slack's_formula_in_W/(m_K)": null}, "notes_on_the_results": {"notes": ["Sound, from the elastic constants by the DFT code's r²SCAN+rVV10: there are no speeds to give.", "Elastic constants in GPa (atoms relaxed under strains of about 2%): C₁₁ = 2.0, C₁₂ = 1.9, C₄₄ = 1.3.", "Hill's mean would give a bulk modulus of 1.9 GPa and a shear modulus of 0.4 GPa. Those may be far off, and don't count as results, since a strain in the proportions ε₁ = ε₂ = −0.5, ε₃ = 1 costs too little to tell whether the crystal is mechanically stable."]}, "run_times": {"this_calculation": ["r²SCAN+rVV10 relaxation in a fixed cell for the elastic constants, 2 runs (1 atom, 15×15×15 k-mesh, 1 step): 9 to 20 s each on 16 vCPUs (Intel Xeon)."]}}